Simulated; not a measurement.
{"material": "PtZn on AlGaN₂(10-10)", "family": "contacts to nitride semiconductors", "design": {"semiconductor": "AlGaN2", "face": "(10-10)", "contact": "PtZn"}, "name": "PtZn on AlGaN₂(10-10)", "semiconductor": "AlGaN2", "semiconductor_face": "(10-10)", "contact": "PtZn", "contact_structure": "relaxed from COD 1522602", "contact_space_group": "P4/mmm", "spin": "none, so any magnetic order is left out", "terminating_element": null, "segregated_element": null, "method": "Periodic cells of alternating semiconductor and contact, each with two interfaces and its own orientation of the contact, which takes the strain. The learned potential PET-MAD chose each cell's endings and arrangement. Our DFT code then relaxed all but the semiconductor's middle in r²SCAN (PAW, 480 eV). A barrier joins r²SCAN's Fermi level to the bulk's HSE06 band edges through the electrostatic potential in that middle, with spin–orbit coupling in the valence edge. It is the named face's, and the interface energy is the mean of that face's and the opposite one's. The interface energy is against the bulk semiconductor and the strained contact, whose strain energy is the learned potential's, at the chemical potentials given, which are in the middle of any range that is left free, and against the pure element for any added atoms. That with no reservoir has each cell at the potentials that favour it least, of those that the two crystals allow with the difference between the two mixed elements held as given. A relaxation has settled once its forces are under 0.12 eV/Å and the next step promises under 0.03 eV, or once they are under 0.35 eV/Å and two steps have gained under 0.03 eV.", "check_against_measurements": {"summary": "This method failed its comparison with measurements on such contacts. Against published electron barriers of 13 contacts on GaN and AlN, it was 1.16 eV off (root mean square), though studies of n-type and p-type layers differ by more than that among themselves. Within one study, the difference between two contacts was 1.00 eV off, which is worse than the 0.42 eV of predicting none. AlGaN₂, BN, most compounds and interface energies are unchecked. That comparison came before the search was made to favour stoichiometric faces, and a rerun of most of its cases was still worse than predicting none. The calculated gaps of GaN and AlN are 3.15 and 5.61 eV, against a measured 3.43 (Liu et al., MRS Proceedings) and 6.02 (Physical Review B 82, 075208, 2010). So these values are this method's, and aren't known to be a real contact's.", "properties": {}}, "notes": ["this face is nonpolar, but the ordered crystal's two sides differ, so the barrier is one side's, and is rough, as the potential's slope in the semiconductor's middle is followed in a straight line to the face", "every interface is clean and at 0 K; the search lets the outer 3 to 4 Å of each crystal mix, which for a reactive metal can take up most or all of the contact, as that may be only 11 Å thick", "the search is short and can miss the lowest arrangement, and the barriers have no image lowering or band bending", "the k-mesh is shifted to leave out the zone's centre, so states at a band's very edge aren't sampled; a negative barrier means that the Fermi level lies in the band, and its size is rough", "VASP supplied the band edges' small steps from the k-mesh to the true extrema, and the spin–orbit shift", "the two mixed elements' chemical potentials differ as the energies of formation of AlN and GaN do, or as nearly as the contact allows", "in choosing the cells, any more or less N than a stoichiometric face has was priced at whichever end of the semiconductor's range of chemical potentials favours it least", "AlGaN₂ is an ordered crystal, which stands for the alloy with equal parts"], "electron_barrier_eV": 2.2, "hole_barrier_eV": 1.98, "hse06_band_gap_eV": 4.18, "interface_energy_J_per_m2": 1.98, "interface_energy_with_no_reservoir_J_per_m2": 2.14, "values_are": "means over the cells", "cells_without_a_result": 0, "barrier_standard_error_eV": 0.19, "barrier_standard_error_is": "from the 0.27 eV by which such a contact's cells usually scatter", "chemical_potentials_against_the_elements_eV": {"Al": -2.6, "Ga": -0.65, "N": -0.65, "Pt": -0.63, "Zn": -0.63}, "cells": [{"contact_face": "(100)", "contact_strains_percent": [-1.2, -6.4], "area_angstrom2": 64.1, "formula": "Al36Ga36N72Pt29Zn33", "electron_barrier_eV": 2.19, "hole_barrier_eV": 1.99, "interface_energy_J_per_m2": 1.97, "rough_electron_barrier_at_the_opposite_face_eV": 1.94, "k_mesh": [4, 4, 1], "largest_force_eV_per_angstrom": 0.093, "relaxation_settled": true, "thickest_mixed_layer_angstrom": 0.0, "contact_atoms": 62, "contact_atoms_over_3.6_angstrom_from_the_semiconductors": 45, "structure_from_the_learned_potential": {"lattice_angstrom": [[-6.291, 0.0, 0.0], [-3.145, -10.195, 0.0], [-3.54, -4.598, 38.73]], "species": ["Zn", "Zn", "Zn", "Zn", "Zn", "Zn", "Zn", "Pt", "Pt", "Pt", "Pt", "Pt", "Pt", "Pt", "Zn", "Zn", "Pt", "Zn", "Zn", "Zn", "Zn", "Al", "N", "N", "N", "Al", "N", "Al", "Al", "N", "Ga", "Ga", "N", "Ga", "Ga", "N", "N", "N", "Al", "N", "N", "Al", "N", "Al", "Al", "N", "N", "N", "N", "Ga", "Ga", "Ga", "Ga", "Al", "N", "Al", "N", "Al", "N", "Al", "N", "Ga", "N", "Ga", "N", "Ga", "N", "Ga", "N", "Al", "N", "Al", "N", "Al", "N", "Al", "N", "Ga", "N", "Ga", "N", "Ga", "N", "Ga", "N", "Al", "N", "Al", "N", "Al", "N", "Al", "N", "Ga", "N", "Ga", "N", "Ga", "N", "Ga", "N", "Al", "N", "Al", "N", "Al", "N", "Al", "N", "Ga", "N", "Ga", "N", "Ga", "N", "Ga", "N", "Al", "N", "Al", "N", "Al", "N", "Al", "N", "Ga", "N", "Ga", "N", "Ga", "N", "Ga", "N", "Al", "Al", "Al", "Al", "N", "N", "N", "N", "N", "N", "N", "N", "Ga", "Ga", "Ga", "Ga", "Al", "Al", "Al", "Al", "N", "N", "N", "N", "N", "N", "N", "N", "Ga", "Ga", "Ga", "Ga", "Zn", "Zn", "Zn", "Zn", "Zn", "Zn", "Pt", "Pt", "Pt", "Pt", "Pt", "Pt", "Pt", "Zn", "Zn", "Zn", "Zn", "Zn", "Zn", "Zn", "Pt", "Pt", "Pt", "Pt", "Pt", "Pt", "Pt", "Zn", "Zn", "Zn", "Zn", "Zn", "Zn", "Zn", "Pt", "Pt", "Pt", "Pt", "Pt", "Pt", "Pt"], "cartesian_positions_angstrom": [[-6.348, -2.115, -16.636], [-2.329, -3.607, -16.592], [-2.729, -8.091, -16.46], [-6.752, -6.593, -16.468], [-4.994, -9.484, -16.42], [-4.481, -5.099, -16.434], [-4.146, -0.599, -16.409], [-4.378, -2.745, -15.171], [-6.636, -4.278, -15.13], [-4.734, -7.334, -15.042], [-1.875, -1.505, -14.992], [-2.402, -5.998, -14.938], [-7.15, -8.693, -14.792], [-5.955, -0.096, -13.956], [-2.421, -3.718, -13.73], [-5.106, -9.476, -13.653], [-4.603, -4.934, -13.453], [-6.555, -6.71, -13.341], [-3.726, -1.261, -13.251], [-6.206, -2.598, -13.236], [-2.937, -7.795, -13.2], [-6.25, -0.072, -11.396], [-3.124, -7.034, -11.374], [-6.288, -1.949, -11.36], [-6.311, -6.951, -11.345], [-3.202, -5.164, -11.338], [-3.189, -1.828, -11.358], [-6.186, -5.095, -11.259], [-3.142, -0.037, -11.02], [-1.574, -4.517, -10.53], [-1.597, -2.558, -10.514], [-4.715, -7.633, -10.502], [-4.663, -9.601, -10.455], [-7.86, -7.627, -10.446], [-4.718, -2.561, -10.439], [-7.891, -9.594, -10.408], [-4.676, -4.499, -10.336], [-1.582, -1.895, -8.671], [-7.865, -5.088, -8.635], [-4.718, -7.001, -8.651], [-7.865, -6.978, -8.63], [-1.545, -0.002, -8.592], [-4.724, -1.881, -8.624], [-4.739, 0.002, -8.574], [-4.707, -5.11, -8.559], [-6.285, -9.616, -7.733], [-6.299, -4.518, -7.721], [-3.13, -4.514, -7.71], [-3.147, -9.608, -7.699], [-6.289, -7.644, -7.725], [-6.301, -2.554, -7.727], [-3.147, -7.64, -7.719], [-3.146, -2.547, -7.721], [-3.139, -5.089, -5.89], [-3.147, -6.983, -5.906], [-6.295, -5.09, -5.894], [-6.29, -6.986, -5.911], [-3.146, -10.19, -5.882], [-6.294, -1.888, -5.913], [-6.288, -10.187, -5.896], [-3.144, -1.885, -5.91], [-4.718, -7.645, -4.994], [-4.718, -9.611, -4.994], [-7.864, -7.645, -4.994], [-7.864, -9.611, -4.994], [-1.573, -2.548, -4.994], [-1.573, -4.514, -4.994], [-4.718, -2.548, -4.994], [-4.718, -4.514, -4.994], [-1.573, -5.086, -3.178], [-7.864, -6.978, -3.178], [-4.718, -5.086, -3.178], [-4.718, -6.978, -3.178], [-7.864, -10.184, -3.178], [-4.718, -1.881, -3.178], [-4.718, -10.184, -3.178], [-1.573, -1.881, -3.178], [-3.145, -7.645, -2.27], [-3.145, -9.611, -2.27], [-6.291, -7.645, -2.27], [-6.291, -9.611, -2.27], [-6.291, -2.548, -2.27], [-6.291, -4.514, -2.27], [-3.145, -2.548, -2.27], [-3.145, -4.514, -2.27], [-6.291, -5.086, -0.454], [-6.291, -6.978, -0.454], [-3.145, -5.086, -0.454], [-3.145, -6.978, -0.454], [-6.291, -10.184, -0.454], [-3.145, -1.881, -0.454], [-3.145, -10.184, -0.454], [-6.291, -1.881, -0.454], [-7.864, -7.645, 0.454], [-7.864, -9.611, 0.454], [-4.718, -7.645, 0.454], [-4.718, -9.611, 0.454], [-4.718, -2.548, 0.454], [-4.718, -4.514, 0.454], [-1.573, -2.548, 0.454], [-1.573, -4.514, 0.454], [-4.718, -5.086, 2.27], [-4.718, -6.978, 2.27], [-1.573, -5.086, 2.27], [-7.864, -6.978, 2.27], [-4.718, -10.184, 2.27], [-1.573, -1.881, 2.27], [-7.864, -10.184, 2.27], [-4.718, -1.881, 2.27], [-6.291, -7.645, 3.178], [-6.291, -9.611, 3.178], [-3.145, -7.645, 3.178], [-3.145, -9.611, 3.178], [-3.145, -2.548, 3.178], [-3.145, -4.514, 3.178], [-6.291, -2.548, 3.178], [-6.291, -4.514, 3.178], [-3.145, -5.086, 4.994], [-3.145, -6.978, 4.994], [-6.291, -5.086, 4.994], [-6.291, -6.978, 4.994], [-3.145, -10.184, 4.994], [-6.291, -1.881, 4.994], [-6.291, -10.184, 4.994], [-3.145, -1.881, 4.994], [-4.718, -7.643, 5.9], [-4.72, -9.606, 5.898], [-7.863, -7.644, 5.894], [-7.862, -9.608, 5.897], [-1.574, -2.544, 5.906], [-1.575, -4.507, 5.894], [-4.717, -2.544, 5.908], [-4.718, -4.508, 5.896], [-4.71, 0.012, 7.701], [-1.573, 0.013, 7.702], [-4.718, -5.076, 7.702], [-7.869, -5.075, 7.699], [-7.862, -6.972, 7.72], [-4.718, -6.975, 7.733], [-1.574, -1.881, 7.74], [-4.714, -1.882, 7.746], [-3.142, -9.598, 8.584], [-6.298, -4.508, 8.583], [-3.147, -4.507, 8.609], [-6.288, -9.614, 8.612], [-3.134, -7.641, 8.608], [-6.299, -7.655, 8.611], [-6.292, -2.551, 8.641], [-3.141, -2.548, 8.657], [-6.275, 0.021, 10.376], [-6.288, -5.072, 10.383], [-3.138, 0.004, 10.429], [-3.161, -5.052, 10.428], [-6.29, -6.968, 10.458], [-3.13, -6.952, 10.475], [-6.308, -1.86, 10.48], [-3.116, -1.878, 10.524], [-4.744, -4.416, 11.196], [-7.864, -9.563, 11.227], [-4.7, -9.618, 11.248], [-1.564, -4.541, 11.255], [-4.706, -7.694, 11.254], [-7.85, -7.647, 11.379], [-4.722, -2.462, 11.398], [-1.553, -2.624, 11.433], [-1.201, -0.41, 12.966], [-5.155, -4.333, 13.094], [-7.754, -5.12, 13.167], [-8.011, -9.802, 13.203], [-3.763, -6.681, 13.433], [-5.698, -8.269, 13.529], [-5.003, -1.96, 14.04], [-1.347, -2.703, 14.06], [-7.883, -7.427, 14.329], [-2.933, -0.262, 14.818], [-3.688, -9.026, 14.886], [-3.329, -4.53, 14.844], [-5.72, -5.95, 14.891], [-5.517, -3.677, 16.066], [-0.778, -1.061, 16.115], [-3.16, -2.383, 16.141], [-3.576, -6.766, 16.257], [-5.827, -8.245, 16.277], [-8.009, -9.716, 16.275], [-7.694, -5.278, 16.283], [-1.149, -3.087, 17.678], [-3.436, -4.506, 17.728], [-5.645, -6.003, 17.734], [-3.772, -9.004, 17.777], [-7.854, -7.507, 17.717], [-2.852, -0.284, 17.762], [-5.138, -1.696, 17.705], [-0.84, -0.987, 19.256], [-3.125, -2.402, 19.251], [-5.435, -3.822, 19.21], [-3.626, -6.754, 19.202], [-7.698, -5.272, 19.197], [-5.806, -8.232, 19.224], [-8.025, -9.72, 19.247], [-1.111, -3.152, 20.764], [-3.401, -4.546, 20.725], [-5.669, -5.96, 20.702], [-3.776, -9.006, 20.724], [-7.863, -7.48, 20.647], [-2.884, -0.247, 20.748], [-5.134, -1.706, 20.753]]}, "structure_relaxed_in_r2scan": {"lattice_angstrom": [[-6.291, 0.0, 0.0], [-3.145, -10.195, 0.0], [-3.556, -4.584, 38.75]], "species": ["Zn", "Zn", "Zn", "Zn", "Zn", "Zn", "Zn", "Pt", "Pt", "Pt", "Pt", "Pt", "Pt", "Pt", "Zn", "Zn", "Pt", "Zn", "Zn", "Zn", "Zn", "Al", "N", "N", "N", "Al", "N", "Al", "Al", "N", "Ga", "Ga", "N", "Ga", "Ga", "N", "N", "N", "Al", "N", "N", "Al", "N", "Al", "Al", "N", "N", "N", "N", "Ga", "Ga", "Ga", "Ga", "Al", "N", "Al", "N", "Al", "N", "Al", "N", "Ga", "N", "Ga", "N", "Ga", "N", "Ga", "N", "Al", "N", "Al", "N", "Al", "N", "Al", "N", "Ga", "N", "Ga", "N", "Ga", "N", "Ga", "N", "Al", "N", "Al", "N", "Al", "N", "Al", "N", "Ga", "N", "Ga", "N", "Ga", "N", "Ga", "N", "Al", "N", "Al", "N", "Al", "N", "Al", "N", "Ga", "N", "Ga", "N", "Ga", "N", "Ga", "N", "Al", "N", "Al", "N", "Al", "N", "Al", "N", "Ga", "N", "Ga", "N", "Ga", "N", "Ga", "N", "Al", "Al", "Al", "Al", "N", "N", "N", "N", "N", "N", "N", "N", "Ga", "Ga", "Ga", "Ga", "Al", "Al", "Al", "Al", "N", "N", "N", "N", "N", "N", "N", "N", "Ga", "Ga", "Ga", "Ga", "Zn", "Zn", "Zn", "Zn", "Zn", "Zn", "Pt", "Pt", "Pt", "Pt", "Pt", "Pt", "Pt", "Zn", "Zn", "Zn", "Zn", "Zn", "Zn", "Zn", "Pt", "Pt", "Pt", "Pt", "Pt", "Pt", "Pt", "Zn", "Zn", "Zn", "Zn", "Zn", "Zn", "Zn", "Pt", "Pt", "Pt", "Pt", "Pt", "Pt", "Pt"], "cartesian_positions_angstrom": [[-6.317, -2.134, -16.675], [-2.313, -3.629, -16.624], [-2.744, -8.092, -16.493], [-6.76, -6.585, -16.5], [-4.995, -9.488, -16.449], [-4.478, -5.086, -16.512], [-4.14, -0.578, -16.411], [-4.355, -2.733, -15.199], [-6.61, -4.288, -15.182], [-4.742, -7.324, -15.095], [-1.828, -1.523, -15.03], [-2.441, -5.959, -15.032], [-7.19, -8.621, -14.789], [-5.936, -0.075, -13.908], [-2.388, -3.738, -13.759], [-5.137, -9.481, -13.713], [-4.632, -4.865, -13.436], [-6.45, -6.736, -13.314], [-3.663, -1.321, -13.26], [-6.188, -2.586, -13.247], [-2.964, -7.712, -13.233], [-6.246, -0.07, -11.403], [-3.127, -7.021, -11.369], [-6.293, -1.946, -11.338], [-6.311, -6.935, -11.314], [-3.218, -5.148, -11.356], [-3.193, -1.805, -11.326], [-6.182, -5.072, -11.264], [-3.138, 0.012, -11.116], [-1.582, -4.51, -10.523], [-1.607, -2.548, -10.517], [-4.71, -7.628, -10.501], [-4.662, -9.596, -10.45], [-7.868, -7.624, -10.454], [-4.718, -2.549, -10.434], [-7.884, -9.588, -10.408], [-4.675, -4.487, -10.313], [-1.582, -1.894, -8.656], [-7.868, -5.084, -8.648], [-4.716, -6.995, -8.638], [-7.867, -6.976, -8.622], [-1.551, 0.001, -8.612], [-4.725, -1.876, -8.607], [-4.731, 0.008, -8.594], [-4.708, -5.104, -8.56], [-6.283, -9.611, -7.724], [-6.303, -4.516, -7.713], [-3.129, -4.51, -7.7], [-3.147, -9.607, -7.7], [-6.29, -7.643, -7.729], [-6.302, -2.553, -7.73], [-3.146, -7.643, -7.723], [-3.146, -2.546, -7.723], [-3.138, -5.09, -5.894], [-3.146, -6.984, -5.901], [-6.297, -5.09, -5.899], [-6.29, -6.986, -5.905], [-3.146, -10.19, -5.892], [-6.294, -1.889, -5.906], [-6.289, -10.186, -5.902], [-3.144, -1.885, -5.902], [-4.718, -7.645, -4.994], [-4.718, -9.611, -4.994], [-7.864, -7.645, -4.994], [-7.864, -9.611, -4.994], [-1.573, -2.548, -4.994], [-1.573, -4.514, -4.994], [-4.718, -2.548, -4.994], [-4.718, -4.514, -4.994], [-1.573, -5.086, -3.178], [-7.864, -6.978, -3.178], [-4.718, -5.086, -3.178], [-4.718, -6.978, -3.178], [-7.864, -10.184, -3.178], [-4.718, -1.881, -3.178], [-4.718, -10.184, -3.178], [-1.573, -1.881, -3.178], [-3.145, -7.645, -2.27], [-3.145, -9.611, -2.27], [-6.291, -7.645, -2.27], [-6.291, -9.611, -2.27], [-6.291, -2.548, -2.27], [-6.291, -4.514, -2.27], [-3.145, -2.548, -2.27], [-3.145, -4.514, -2.27], [-6.291, -5.086, -0.454], [-6.291, -6.978, -0.454], [-3.145, -5.086, -0.454], [-3.145, -6.978, -0.454], [-6.291, -10.184, -0.454], [-3.145, -1.881, -0.454], [-3.145, -10.184, -0.454], [-6.291, -1.881, -0.454], [-7.864, -7.645, 0.454], [-7.864, -9.611, 0.454], [-4.718, -7.645, 0.454], [-4.718, -9.611, 0.454], [-4.718, -2.548, 0.454], [-4.718, -4.514, 0.454], [-1.573, -2.548, 0.454], [-1.573, -4.514, 0.454], [-4.718, -5.086, 2.27], [-4.718, -6.978, 2.27], [-1.573, -5.086, 2.27], [-7.864, -6.978, 2.27], [-4.718, -10.184, 2.27], [-1.573, -1.881, 2.27], [-7.864, -10.184, 2.27], [-4.718, -1.881, 2.27], [-6.291, -7.645, 3.178], [-6.291, -9.611, 3.178], [-3.145, -7.645, 3.178], [-3.145, -9.611, 3.178], [-3.145, -2.548, 3.178], [-3.145, -4.514, 3.178], [-6.291, -2.548, 3.178], [-6.291, -4.514, 3.178], [-3.145, -5.086, 4.994], [-3.145, -6.978, 4.994], [-6.291, -5.086, 4.994], [-6.291, -6.978, 4.994], [-3.145, -10.184, 4.994], [-6.291, -1.881, 4.994], [-6.291, -10.184, 4.994], [-3.145, -1.881, 4.994], [-4.718, -7.644, 5.909], [-4.719, -9.606, 5.891], [-7.863, -7.646, 5.901], [-7.861, -9.607, 5.89], [-1.574, -2.546, 5.913], [-1.575, -4.507, 5.888], [-4.716, -2.546, 5.914], [-4.717, -4.508, 5.89], [-4.709, 0.012, 7.703], [-1.572, 0.013, 7.706], [-4.719, -5.078, 7.705], [-7.87, -5.076, 7.702], [-7.86, -6.974, 7.716], [-4.718, -6.978, 7.731], [-1.575, -1.882, 7.736], [-4.711, -1.883, 7.74], [-3.138, -9.593, 8.571], [-6.297, -4.504, 8.572], [-3.148, -4.502, 8.597], [-6.286, -9.609, 8.6], [-3.132, -7.639, 8.626], [-6.3, -7.654, 8.632], [-6.29, -2.55, 8.649], [-3.141, -2.547, 8.673], [-6.266, 0.028, 10.374], [-6.293, -5.073, 10.382], [-3.137, 0.012, 10.43], [-3.165, -5.051, 10.426], [-6.294, -6.967, 10.458], [-3.123, -6.95, 10.464], [-6.302, -1.856, 10.466], [-3.118, -1.873, 10.526], [-4.748, -4.41, 11.181], [-7.859, -9.551, 11.21], [-4.691, -9.61, 11.223], [-1.568, -4.516, 11.225], [-4.702, -7.678, 11.278], [-7.853, -7.628, 11.442], [-4.726, -2.453, 11.423], [-1.545, -2.604, 11.449], [-1.219, -0.376, 12.97], [-5.142, -4.372, 13.091], [-7.776, -5.065, 13.146], [-7.986, -9.83, 13.187], [-3.826, -6.647, 13.444], [-5.673, -8.282, 13.565], [-4.964, -1.993, 13.975], [-1.323, -2.678, 14.031], [-7.897, -7.409, 14.126], [-2.925, -0.258, 14.839], [-3.655, -9.025, 14.897], [-3.341, -4.538, 14.85], [-5.77, -5.946, 14.913], [-5.535, -3.658, 16.026], [-0.774, -1.053, 16.13], [-3.154, -2.391, 16.125], [-3.592, -6.76, 16.253], [-5.852, -8.238, 16.275], [-8.004, -9.704, 16.305], [-7.719, -5.291, 16.302], [-1.152, -3.096, 17.665], [-3.45, -4.498, 17.733], [-5.653, -6.009, 17.763], [-3.794, -8.971, 17.772], [-7.874, -7.482, 17.737], [-2.853, -0.293, 17.762], [-5.13, -1.727, 17.701], [-0.84, -0.985, 19.236], [-3.125, -2.403, 19.252], [-5.457, -3.825, 19.221], [-3.63, -6.742, 19.221], [-7.708, -5.265, 19.218], [-5.824, -8.231, 19.22], [-8.037, -9.712, 19.213], [-1.128, -3.14, 20.783], [-3.412, -4.533, 20.728], [-5.67, -5.96, 20.732], [-3.784, -8.998, 20.696], [-7.856, -7.484, 20.659], [-2.889, -0.248, 20.712], [-5.151, -1.686, 20.734]]}}, {"contact_face": "(001)", "contact_strains_percent": [5.6, -6.8], "area_angstrom2": 32.1, "formula": "Al18Ga18N36Pt16Zn16", "electron_barrier_eV": 2.21, "hole_barrier_eV": 1.97, "interface_energy_J_per_m2": 1.99, "rough_electron_barrier_at_the_opposite_face_eV": 2.03, "k_mesh": [6, 6, 1], "largest_force_eV_per_angstrom": 0.102, "relaxation_settled": true, "thickest_mixed_layer_angstrom": 0.0, "contact_atoms": 32, "contact_atoms_over_3.6_angstrom_from_the_semiconductors": 23, "structure_from_the_learned_potential": {"lattice_angstrom": [[3.145, 5.098, 0.0], [-3.145, 5.098, 0.0], [2.295, -1.269, 39.521]], "species": ["Pt", "Pt", "Pt", "Pt", "Zn", "Zn", "Al", "N", "Al", "N", "N", "N", "Ga", "Ga", "Al", "Al", "N", "N", "N", "N", "Ga", "Ga", "Al", "N", "Al", "N", "Ga", "N", "Ga", "N", "Al", "N", "Al", "N", "Ga", "N", "Ga", "N", "Al", "N", "Al", "N", "Ga", "N", "Ga", "N", "Al", "N", "Al", "N", "Ga", "N", "Ga", "N", "Al", "N", "Al", "N", "Ga", "N", "Ga", "N", "Al", "Al", "N", "N", "N", "N", "Ga", "Ga", "Al", "Al", "N", "N", "N", "N", "Ga", "Ga", "Zn", "Zn", "Pt", "Pt", "Pt", "Pt", "Zn", "Zn", "Zn", "Zn", "Pt", "Pt", "Pt", "Pt", "Zn", "Zn", "Zn", "Zn", "Pt", "Pt", "Pt", "Pt", "Zn", "Zn", "Zn", "Zn"], "cartesian_positions_angstrom": [[-0.938, 3.717, -14.724], [-1.615, 7.516, -14.701], [3.115, 5.157, -14.241], [0.568, 5.759, -13.891], [0.238, 8.033, -13.102], [-0.261, 2.154, -12.927], [0.024, 5.077, -11.438], [-0.02, 3.192, -11.319], [-0.017, 10.164, -11.29], [0.004, 8.335, -11.224], [-1.556, 5.682, -10.509], [1.56, 5.686, -10.451], [-1.582, 7.638, -10.448], [1.569, 7.648, -10.381], [-1.563, 5.105, -8.634], [1.566, 5.086, -8.617], [1.566, 3.195, -8.624], [-1.569, 3.216, -8.592], [0.001, 0.578, -7.737], [-0.0, 5.682, -7.728], [-0.004, 7.647, -7.707], [0.002, 2.543, -7.702], [-0.0, 5.106, -5.899], [0.001, 3.212, -5.898], [0.002, 0.008, -5.902], [-0.002, 8.31, -5.9], [-1.573, 2.55, -4.994], [1.573, 5.681, -4.994], [1.573, 2.55, -4.994], [-1.573, 5.681, -4.994], [1.573, 5.109, -3.178], [1.573, 3.217, -3.178], [-1.573, 5.109, -3.178], [-1.573, 3.217, -3.178], [0.0, 2.55, -2.27], [0.0, 0.584, -2.27], [0.0, 7.647, -2.27], [0.0, 5.681, -2.27], [0.0, 0.012, -0.454], [0.0, 8.314, -0.454], [0.0, 5.109, -0.454], [0.0, 3.217, -0.454], [1.573, 2.55, 0.454], [-1.573, 5.681, 0.454], [-1.573, 2.55, 0.454], [1.573, 5.681, 0.454], [-1.573, 5.109, 2.27], [-1.573, 3.217, 2.27], [1.573, 5.109, 2.27], [1.573, 3.217, 2.27], [0.0, 7.647, 3.178], [0.0, 5.681, 3.178], [0.0, 2.55, 3.178], [0.0, 0.584, 3.178], [0.0, 5.109, 4.994], [0.0, 3.217, 4.994], [0.0, 0.012, 4.994], [0.0, 8.314, 4.994], [-1.573, 2.554, 5.904], [1.573, 5.686, 5.89], [1.574, 2.555, 5.91], [-1.575, 5.689, 5.891], [1.575, 5.112, 7.692], [-1.576, 5.121, 7.694], [-1.571, 3.225, 7.734], [1.575, 3.215, 7.749], [0.004, 5.699, 8.566], [-0.007, 0.585, 8.593], [-0.009, 2.545, 8.641], [0.015, 7.657, 8.653], [-0.003, 5.133, 10.351], [-0.009, 10.22, 10.406], [-0.018, 3.241, 10.489], [0.034, 8.332, 10.531], [-1.569, 5.752, 11.14], [1.555, 5.714, 11.225], [-1.575, 7.639, 11.315], [1.599, 7.645, 11.519], [1.305, 4.706, 12.86], [-1.409, 5.513, 13.04], [-1.092, 3.285, 13.99], [1.459, 2.617, 14.251], [0.565, 6.252, 14.656], [3.037, 4.997, 14.676], [-0.503, 1.888, 16.21], [0.998, 4.338, 16.256], [-1.328, 5.662, 16.234], [0.245, 8.199, 16.276], [-0.934, 3.745, 17.966], [0.641, 6.292, 18.006], [1.421, 2.47, 17.985], [3.007, 5.036, 18.006], [-0.539, 1.835, 19.746], [1.033, 4.386, 19.75], [-1.322, 5.656, 19.744], [0.24, 8.215, 19.738], [-0.94, 3.741, 21.491], [0.651, 6.318, 21.485], [1.427, 2.467, 21.478], [2.999, 5.014, 21.533], [-0.548, 1.834, 23.253], [1.032, 4.383, 23.196], [-1.354, 5.608, 23.23], [0.293, 8.262, 23.303]]}, "structure_relaxed_in_r2scan": {"lattice_angstrom": [[3.145, 5.098, 0.0], [-3.145, 5.098, 0.0], [2.342, -1.289, 39.506]], "species": ["Pt", "Pt", "Pt", "Pt", "Zn", "Zn", "Al", "N", "Al", "N", "N", "N", "Ga", "Ga", "Al", "Al", "N", "N", "N", "N", "Ga", "Ga", "Al", "N", "Al", "N", "Ga", "N", "Ga", "N", "Al", "N", "Al", "N", "Ga", "N", "Ga", "N", "Al", "N", "Al", "N", "Ga", "N", "Ga", "N", "Al", "N", "Al", "N", "Ga", "N", "Ga", "N", "Al", "N", "Al", "N", "Ga", "N", "Ga", "N", "Al", "Al", "N", "N", "N", "N", "Ga", "Ga", "Al", "Al", "N", "N", "N", "N", "Ga", "Ga", "Zn", "Zn", "Pt", "Pt", "Pt", "Pt", "Zn", "Zn", "Zn", "Zn", "Pt", "Pt", "Pt", "Pt", "Zn", "Zn", "Zn", "Zn", "Pt", "Pt", "Pt", "Pt", "Zn", "Zn", "Zn", "Zn"], "cartesian_positions_angstrom": [[-1.004, 3.75, -14.726], [-1.672, 7.526, -14.718], [3.052, 5.192, -14.191], [0.506, 5.773, -13.891], [0.174, 8.054, -13.119], [-0.288, 2.215, -12.926], [0.038, 5.081, -11.444], [-0.014, 3.205, -11.295], [-0.003, 10.171, -11.302], [0.013, 8.34, -11.22], [-1.544, 5.681, -10.508], [1.571, 5.684, -10.45], [-1.575, 7.637, -10.447], [1.573, 7.647, -10.377], [-1.558, 5.104, -8.642], [1.571, 5.086, -8.623], [1.57, 3.195, -8.617], [-1.568, 3.216, -8.583], [0.006, 0.577, -7.736], [0.004, 5.681, -7.726], [-0.002, 7.645, -7.705], [0.006, 2.541, -7.702], [-0.0, 5.105, -5.9], [0.002, 3.211, -5.896], [0.002, 0.008, -5.903], [-0.002, 8.31, -5.897], [-1.573, 2.55, -4.994], [1.573, 5.681, -4.994], [1.573, 2.55, -4.994], [-1.573, 5.681, -4.994], [1.573, 5.109, -3.178], [1.573, 3.217, -3.178], [-1.573, 5.109, -3.178], [-1.573, 3.217, -3.178], [0.0, 2.55, -2.27], [0.0, 0.584, -2.27], [0.0, 7.647, -2.27], [0.0, 5.681, -2.27], [0.0, 0.012, -0.454], [0.0, 8.314, -0.454], [0.0, 5.109, -0.454], [0.0, 3.217, -0.454], [1.573, 2.55, 0.454], [-1.573, 5.681, 0.454], [-1.573, 2.55, 0.454], [1.573, 5.681, 0.454], [-1.573, 5.109, 2.27], [-1.573, 3.217, 2.27], [1.573, 5.109, 2.27], [1.573, 3.217, 2.27], [0.0, 7.647, 3.178], [0.0, 5.681, 3.178], [0.0, 2.55, 3.178], [0.0, 0.584, 3.178], [0.0, 5.109, 4.994], [0.0, 3.217, 4.994], [0.0, 0.012, 4.994], [0.0, 8.314, 4.994], [-1.573, 2.554, 5.908], [1.574, 5.689, 5.886], [1.574, 2.555, 5.912], [-1.574, 5.691, 5.887], [1.577, 5.116, 7.691], [-1.574, 5.122, 7.692], [-1.57, 3.226, 7.737], [1.579, 3.219, 7.748], [0.004, 5.705, 8.556], [-0.002, 0.591, 8.584], [-0.003, 2.548, 8.648], [0.014, 7.66, 8.665], [-0.0, 5.142, 10.345], [-0.001, 10.228, 10.401], [-0.007, 3.248, 10.486], [0.034, 8.34, 10.535], [-1.563, 5.768, 11.133], [1.56, 5.738, 11.199], [-1.572, 7.655, 11.368], [1.604, 7.661, 11.512], [1.324, 4.753, 12.848], [-1.406, 5.488, 13.037], [-1.086, 3.263, 13.978], [1.468, 2.625, 14.162], [0.554, 6.262, 14.649], [3.04, 4.999, 14.67], [-0.508, 1.873, 16.211], [0.98, 4.326, 16.22], [-1.339, 5.667, 16.224], [0.234, 8.2, 16.258], [-0.945, 3.74, 17.952], [0.635, 6.296, 17.977], [1.415, 2.478, 17.962], [2.994, 5.024, 17.999], [-0.552, 1.826, 19.738], [1.023, 4.391, 19.725], [-1.33, 5.663, 19.72], [0.229, 8.204, 19.73], [-0.954, 3.749, 21.467], [0.631, 6.305, 21.48], [1.412, 2.47, 21.462], [2.984, 5.01, 21.532], [-0.567, 1.848, 23.235], [1.011, 4.373, 23.173], [-1.38, 5.602, 23.228], [0.284, 8.25, 23.278]]}}], "notes_on_the_results": {"notes": ["the search could add or remove atoms at the chemical potentials given, as if from a reservoir, and the interface energy includes what that gained; had the two crystals been their only source, with pure elements left over or the alloy's proportions shifted, the same cells would give 2.14 J/m², or less if those elements reacted in turn"]}, "run_times": ["structure search with the learned potential PET-MAD, 2 runs (104 to 206 atoms): 585 to 1,063 s each on 16 vCPUs (AMD EPYC).", "r²SCAN relaxation in our DFT code, 2 runs (104 to 206 atoms): 336 to 435 s each on 16 vCPUs (Intel Xeon).", "r²SCAN single point in our DFT code (206 atoms): 1,832 s on 16 vCPUs (Intel Xeon).", "r²SCAN single point in our DFT code (104 atoms): 201 s on 16 vCPUs (Intel Xeon)."]}